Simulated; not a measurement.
{"formula": "Mg2Ga2Se5", "space_group": "P-3m1", "property": "electric field gradients and quadrupole couplings", "method": {"name": "r²SCAN+rVV10", "program": "dft", "known_error": "In our tests on 74 crystals, 83 quadrupole couplings of various elements lay typically 10% from the measured ones, and within 25% four times in five, though small ones can be far off."}, "notes": ["The gradients are for atoms at rest. Vzz is the tensor's principal value of largest size. A coupling is the size of eQVzz/h, for the isotope's tabulated quadrupole moment Q (Stone, IAEA, INDC(NDS)-0833, 2021). A site's number counts its element's sites in the structure's order."], "caution": "The crystal's structure or ground state is in some doubt; see the notes after the results.", "values": {"sites": {"Mg": {"Vzz_1e21_V_per_m2": 0.016, "asymmetry": 0.0, "isotope": "25Mg", "quadrupole_coupling_size_MHz": 0.078, "highest_NQR_line_MHz": 0.023}, "Ga": {"Vzz_1e21_V_per_m2": -6.21, "asymmetry": 0.0, "Vzz_axis": "along c (towards a neighbouring Se)", "isotope": "69Ga", "quadrupole_coupling_size_MHz": 25.7, "highest_NQR_line_MHz": 12.8}, "Se1": {"Vzz_1e21_V_per_m2": 0.24, "asymmetry": 0.0}, "Se2": {"Vzz_1e21_V_per_m2": -17.1, "asymmetry": 0.0}, "Se3": {"Vzz_1e21_V_per_m2": 30.2, "asymmetry": 0.0}}}, "structure": {"cell": {"a": 3.881, "c": 16.001}, "sites": [["Mg", "2d", "1/3", "2/3", 0.0995], ["Ga", "2d", "1/3", "2/3", 0.6696], ["Se", "1a", 0, 0, 0], ["Se", "2d", "1/3", "2/3", 0.3978], ["Se", "2d", "1/3", "2/3", 0.8137]], "relaxed_in": "r²SCAN+rVV10", "starting_structure": "a calculated one, made by putting other elements into a structure from the Materials Project or the Crystallography Open Database and relaxing it with the learned potential PET-OMat"}, "ground_state": {"method": "r²SCAN+rVV10", "program": "dft", "energy_above_hull_meV_per_atom": 8, "magnetic_order": "none"}, "notes_on_the_results": {"notes": ["By Löwdin's projections, Ga's p orbital along the axis of Vzz holds 0.60 electrons, and the two across it 0.54 each on average. These counts move charge from anions to cations, so they compare only between sites with like neighbours, and to about 0.03 electron. In our tests an imbalance of under 0.2 electron followed the gradient poorly.", "The remaining notes are on the crystal's structure and ground state.", "At its size, the gap in r²SCAN+rVV10 is typically 20 to 40% too narrow, by our tests, and can be under half the real one."]}, "run_times": {"this_property": ["r²SCAN+rVV10 single point with electric field gradients (9 atoms, 225 k-points): 14 s on 4 vCPUs (AMD EPYC).", "r²SCAN+rVV10 single point (9 atoms, 225 k-points): 14 s on 4 vCPUs (AMD EPYC).", "Together these used 1.9 vCPU-minutes."]}}